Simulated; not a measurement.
{"step": "CH3NC(CH2)NCH3* → CH3NC(CH2)NCH2* + H*", "face": "Ru(10-11)", "about": "Part of a network of reactions for the thermal atomic layer deposition of Ru on itself. The slab was cut from the crystal at rev-vdW-DF2's lattice (a = 2.711, c = 4.276 Å), and is 6.5 Å thick, with its lowest 50% of atoms held. In rev-vdW-DF2 its surface energy is 10% above that of the lowest face that was tried, (0001). In rev-vdW-DF2's tests of this slab with Cl, CO and an adatom, a finer k-mesh than the energies' moved an energy of adsorption by up to 0.02 eV (1.0%), a wider cell (where the site was the same) by 0.008 eV (0.4%), and more held layers by 0.09 eV (4.8%), where the percentages are of those energies' mean size.", "method": "Plane-wave PAW DFT in our DFT code. rev-vdW-DF2 made the structures and vibrations, from starts that learned potentials proposed, and r²SCAN+rVV10, optB88-vdW and RPBE are single points on those structures. optB88-vdW is close kin to rev-vdW-DF2, so their agreement shows little, and RPBE has no dispersion, so it binds large fragments too weakly. A star marks what is adsorbed. Each fragment is alone in its cell on a clean face, where a film that grows is crowded and rough. Energies are electronic, with no zero-point energy unless they say so. The slab is Ru56, with its lowest 28 atoms held, in a cell of 0.93 nm² by 22.5 Å, with a dipole correction. Its k-mesh is 2×2 shifted for structures and 3×3 for energies, which are extrapolated from a Gaussian smearing of 0.2 eV. Each energy had a search for lower electronic states. rev-vdW-DF2's also tested for a magnet, and the other methods have spin only where it found one. Wavenumbers are with the slab held still, so by the reduced mass the stretch of a bond to one of its atoms is too low, by up to about half where that atom is much the lighter. Reactants and products are each at their lowest found, and apart, from runs that aren't among those timed here. Atoms count as bonded within 1.22 times the sum of their covalent radii plus 0.1 Å, and hollows of different stacking aren't told apart.", "search": "The learned potential PET-MAD began 18 scans and 40 guesses with the bonds half made, and refined the lowest, which it also tried at 24 other places. Another learned potential climbed from 32 copies of the lowest tops. DFT tried 4 of the lowest paths, and a lower one may exist. Moves between sites and conformers are taken to be faster than the step. One calculator jumped between all these structures, which is the likely cause of any warning on its trajectory's energy.", "known_errors": ["Against 15 barriers of small molecules on Ru, Rh, Ir and NiAl, derived from measurements (three are those of functionals that match molecular beams, one of them RPBE), the mean absolute error was 0.41 eV (46% of the mean size) in rev-vdW-DF2, 0.50 (55%) in r²SCAN+rVV10, 0.35 (39%) in optB88-vdW and 0.16 (18%) in RPBE. On average rev-vdW-DF2 put the 7 from the gas 0.56 eV (77%) too low, the 5 splittings on the surface 0.29 eV (31%) too low and the 3 recombinations 0.28 eV (22%) too high. In rev-vdW-DF2, 29 differences between them of over 0.2 eV (0.87 on average) were 58% off, and 86% had the right sign. So rev-vdW-DF2 missed our pass mark (0.2 eV and 25%, with differences under 50% off and 85% right in sign). RPBE met it. Trends between faces are barely tested. No measured case had a halogen, a precursor or a large ligand, or was on Mo or a silicide.", "A random 162 steps were searched again on PET-MAD alone, about three times as hard and from another seed. In rev-vdW-DF2 its top was over 0.1 eV lower (about 14% of a typical barrier) in 24, and that much higher in 11. Only 10 of the lower ones were converged saddles that lead to the products, and those were at most 0.5 eV lower.", "As a test of the program alone, VASP made r²SCAN+rVV10 single points on the same structures for 1099 steps of smaller fragments without spin. Its barriers differed from our DFT code's by a mean 0.004 eV (0.6% of their mean size), and by at most 0.03."], "outcome": "The top is a saddle that was converged on DFT's forces, with a negative curvature along its mode. DFT relaxations from its two sides gave the structures before and after it. Those could stop at 0.05 eV/Å, so either may be a shelf and no true minimum.", "top_above_the_reactants_eV": {"rev-vdW-DF2": 0.6, "r²SCAN+rVV10": 0.56, "optB88-vdW": 0.7, "RPBE": 0.73, "range": "0.17 eV, 26% of their mean size (0.14 eV without RPBE)"}, "reaction_energy_eV": {"rev-vdW-DF2": -0.21, "r²SCAN+rVV10": -0.27, "optB88-vdW": -0.15, "RPBE": -0.12, "range": "0.15 eV, 80% of their mean size (0.12 eV without RPBE)", "signs": "agree"}, "rates": {"about": "By transition-state theory, at kT/h over the highest in free energy of the top and the two sides, with no tunnelling, diffusion or count of equivalent paths. Where two fragments meet, a constant is per site, and is to be multiplied by both coverages. The adsorbate's atoms vibrate harmonically on a rigid slab, with imaginary modes and those under 50 cm⁻¹ raised to that, which understates the entropy of what is loosely bound.", "°C": [200, 300, 400], "forward": {"rev-vdW-DF2_zero_point_change_to_the_top_eV": -0.15, "rev-vdW-DF2_prefactor_over_the_top_at_300_°C_per_s": "4.4e+12", "log10_rate_constant_per_s": {"rev-vdW-DF2": [7.8, 8.7, 9.3], "r²SCAN+rVV10": [8.2, 9.0, 9.6], "optB88-vdW": [6.7, 7.8, 8.6], "RPBE": [6.5, 7.6, 8.4], "range": [1.7, 1.4, 1.2], "range_without_RPBE": [1.5, 1.2, 1.0]}}, "backward": {"rev-vdW-DF2_zero_point_change_to_the_top_eV": 0.01, "rev-vdW-DF2_prefactor_over_the_top_at_300_°C_per_s": "1.2e+13", "log10_rate_constant_per_s": {"rev-vdW-DF2": [4.3, 5.9, 7.0], "r²SCAN+rVV10": [4.2, 5.8, 6.9], "optB88-vdW": [3.8, 5.5, 6.7], "RPBE": [4.0, 5.6, 6.8], "range": [0.5, 0.4, 0.3], "range_without_RPBE": [0.5, 0.4, 0.3]}}}, "in_rev-vdW-DF2": {"apart": {"CH3NC(CH2)NCH3*": "C to 1 Ru (×2); N to 2 Ru (×2)", "CH3NC(CH2)NCH2*": "C to 1 Ru (×3); N to 2 Ru (×2)", "H*": "H to 3 Ru"}, "along_the_path": {"before": {"eV_against_the_top_on_the_structures_mesh": -0.61, "parting_C11–H12_Å": 1.1, "bonded": "C to 1 Ru (×2); N to 2 Ru (×2)"}, "top": {"eV_against_the_top_on_the_structures_mesh": 0.0, "parting_C11–H12_Å": 1.52, "bonded": "C to 1 Ru (×3); N to 2 Ru (×2); H to 1 Ru"}, "after": {"eV_against_the_top_on_the_structures_mesh": -0.64, "parting_C11–H12_Å": 2.52, "bonded": "C to 1 Ru (×3); N to 2 Ru (×2); H to 3 Ru"}}, "at_the_top": {"bonds_to_the_slab_Å": {"C1–Ru(s)": [2.19], "C4–Ru(s)": [2.13], "N5–Ru(s)": [2.05, 2.23], "N10–Ru(s)": [2.15, 2.18], "C11–Ru(s)": [2.23], "H12–Ru(s)": [1.7]}, "own_bonds_Å": {"C1–C4": 1.44, "C4–N5": 1.43, "N5–C6": 1.47, "C4–N10": 1.46, "N10–C11": 1.41}, "bader_charge_e": -0.82, "bader_charges_e": {"C1": -0.14, "C4": 0.51, "N5": -0.98, "C6": 0.32, "N10": -0.99, "C11": 0.28}, "work_function_eV": {"clean": 5.2, "with_it": 3.96}, "d_band_centre_of_the_bonded_atoms_when_clean_eV": -1.38, "largest_move_of_a_slab_atom_Å": 0.14, "wavenumbers_cm-1": "892i 121 151 170 210 226 235 254 343 354 367 393 461 548 557 651 707 742 870 877 889 1027 1073 1082 1104 1132 1141 1187 1255 1381 1397 1403 1419 1425 1763 2891 2964 2968 2980 3003 3074 3094", "structure_Å": "C1 0.00 0.00 1.94; H2 -0.70 -0.77 2.28; H3 0.99 -0.05 2.39; C4 -0.46 1.31 1.57; N5 0.50 2.36 1.49; C6 0.68 3.17 2.71; H7 1.07 2.53 3.53; H8 -0.28 3.61 3.02; H9 1.40 3.98 2.51; N10 -1.88 1.68 1.55; C11 -2.79 0.90 2.28; H12 -3.53 -0.22 1.55; H13 -3.68 1.44 2.60; H14 -2.35 0.25 3.05; Ru(s) -0.06 0.25 -0.23; Ru(s) -0.05 3.08 -0.34; Ru(s) 2.13 1.74 0.09; Ru(s) -2.69 3.09 0.09; Ru(s) -2.73 0.31 0.13"}}, "run_times": ["a search for a fragment's poses with the learned potential PET-MAD (70 atoms): 667 s on 16 vCPUs (Intel Xeon).", "a search for a step's saddles with the learned potential PET-MAD (70 atoms): 780 s on 16 vCPUs (Intel Xeon).", "rev-vdW-DF2 search for a saddle and its ends in our DFT code, with the learned potential PET-MAD choosing the steps, 2 runs (70 atoms): 1,383 to 1,667 s each on 16 vCPUs (Intel Xeon).", "rev-vdW-DF2 relaxation of a slab in our DFT code (56 atoms): 27 s on 16 vCPUs (AMD EPYC).", "rev-vdW-DF2 single point on a slab in our DFT code, with a search for lower electronic states, 3 runs (56 to 70 atoms): 19 to 471 s each on 16 vCPUs (AMD EPYC, Intel Xeon).", "r²SCAN+rVV10 single point on a slab in our DFT code, with a search for lower electronic states, 2 runs (56 to 70 atoms): 134 to 343 s each on 16 vCPUs (AMD EPYC, Intel Xeon).", "optB88-vdW single point on a slab in our DFT code, with a search for lower electronic states, 2 runs (56 to 70 atoms): 45 to 104 s each on 16 vCPUs (AMD EPYC, Intel Xeon).", "RPBE single point on a slab in our DFT code, with a search for lower electronic states, 2 runs (56 to 70 atoms): 65 to 101 s each on 16 vCPUs (AMD EPYC, Intel Xeon).", "searches for saddles and their ends with a learned potential, and not DFT (70 atoms): 15 s on one shared H100.", "rev-vdW-DF2 force constants of an adsorbate by finite differences in our DFT code, 3 runs (70 atoms): 349 to 1,086 s each on 16 vCPUs (AMD EPYC, Intel Xeon)."]}